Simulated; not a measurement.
{"formula": "C2H3CuN4S", "space_group": "P2_1/c", "property": "Seebeck coefficient against doping and temperature", "of": {"carriers": "electrons"}, "method": {"name": "Boltzmann equation at a constant relaxation time, on HSE06's bands with spin–orbit coupling, as our own script fitted them to its levels and r²SCAN's", "program": "The DFT code and BoltzTraP2 26.3.1", "known_error": "In our only tests with gaps over 1 eV in r²SCAN, on three oxides and TiCoSb, whose gaps reach 2.2 eV, it fell short of all 14 measured coefficients, typically by a third. Our checks add no k-points between the lines that a note describes, so a value can occasionally be off by several times what they show, above all where many bands cross near an edge, as in a supercell."}, "notes": ["Each mass is that of one parabolic band with as many electrons and the same conductivity or Seebeck coefficient.", "The values without an axis are for grains of all orientations side by side. In so low a symmetry the axes are the conductivity's principal ones, which are found anew at each doping and temperature.", "While one sign of carrier conducts, the coefficient depends on how the relaxation time changes with energy, and not on its length. The second set of values has scattering in proportion to the density of states, which in doped crystals missed measurements by more, nearly always falling short, and sometimes had the wrong sign.", "Doping only moves the Fermi level in the static crystal's bands, which is crude at 10²¹ per cm³. Phonon drag and polarons are left out, and whether the crystal can be so doped or so heated isn't calculated.", "The remaining notes are on the crystal's structure and ground state.", "r²SCAN+rVV10 puts Cu's and Ag's filled d levels too high, so such a compound's gap is typically 0.6 to 1.1 eV too narrow, and can close."], "caution": "Some of these results are doubtful; see the notes after them.", "values": {"net_doping_per_cm3": [1e+18, 1e+19, 1e+20, 1e+21], "seebeck_coefficient_microvolt_per_K": {"300 K": [-759, -561, -362, -161], "600 K": [-799, -600, -402, -200], "900 K": [-818, -620, -421, -220]}, "seebeck_coefficient_with_scattering_by_density_of_states_microvolt_per_K": {"300 K": [-777, -579, -380, -182], "600 K": [-802, -603, -404, -199], "900 K": [-814, -616, -417, -214]}, "seebeck_coefficient_by_axis_microvolt_per_K": {"best conducting": {"300 K": [-769, -571, -372, -167], "600 K": [-800, -602, -403, -200], "900 K": [-818, -619, -420, -219]}, "second": {"300 K": [-729, -531, -332, -139], "600 K": [-796, -597, -399, -204], "900 K": [-823, -624, -426, -227]}, "third": {"300 K": [-742, -543, -344, -142], "600 K": [-793, -594, -396, -196], "900 K": [-817, -619, -420, -220]}}, "conductivity_over_relaxation_time_1e18_per_ohm_m_s": {"300 K": [0.0034, 0.034, 0.34, 3.2], "600 K": [0.0028, 0.028, 0.28, 2.7], "900 K": [0.0023, 0.023, 0.23, 2.2]}, "conductivity_over_relaxation_time_by_axis_1e18_per_ohm_m_s": {"best conducting": {"300 K": [0.0074, 0.074, 0.74, 7.4], "600 K": [0.0064, 0.064, 0.64, 6.2], "900 K": [0.0053, 0.053, 0.52, 5.0]}, "second": {"300 K": [0.0019, 0.019, 0.19, 1.6], "600 K": [0.0014, 0.014, 0.14, 1.3], "900 K": [0.0012, 0.012, 0.12, 1.1]}, "third": {"300 K": [0.00089, 0.0089, 0.087, 0.75], "600 K": [0.00067, 0.0067, 0.066, 0.61], "900 K": [0.00054, 0.0054, 0.053, 0.5]}}, "fermi_level_above_the_conduction_band_bottom_eV": {"300 K": [-0.18, -0.12, -0.06, 0.01], "600 K": [-0.39, -0.27, -0.15, -0.02], "900 K": [-0.62, -0.45, -0.27, -0.08]}, "conductivity_mass_in_electron_masses": {"300 K": [8.3, 8.3, 8.3, 8.7], "600 K": [9.9, 9.9, 10, 10], "900 K": [12, 12, 12, 13]}, "seebeck_mass_in_electron_masses": {"300 K": [7.8, 7.8, 7.7, 6.7], "600 K": [5.3, 5.3, 5.3, 4.8], "900 K": [4.1, 4.1, 4.1, 3.8]}, "highest_power_factor_over_relaxation_time_1e10_W_per_m_K2_s": {"300 K": 8.5, "600 K": 11, "900 K": 11}, "doping_at_that_power_factor_per_cm3": {"300 K": 8e+20, "600 K": 1e+21, "900 K": 1e+21}, "seebeck_coefficient_at_that_power_factor_microvolt_per_K": {"300 K": -184, "600 K": -200, "900 K": -220}, "gap_of_these_bands_eV": 3.51}, "structure": {"cell": {"a": 8.516, "b": 4.867, "c": 11.864, "beta": 113.51}, "sites": [["Cu", "4e", 0.0162, 0.0057, 0.3436], ["C", "4e", 0.2009, 0.498, 0.6498], ["C", "4e", 0.4381, 0.2397, 0.6164], ["N", "4e", 0.1067, 0.7169, 0.5932], ["N", "4e", 0.1546, 0.7161, 0.0005], ["N", "4e", 0.274, 0.6232, 0.4986], ["N", "4e", 0.3054, 0.0551, 0.091], ["H", "4e", 0.42, 0.1361, 0.5309], ["H", "4e", 0.4251, 0.0945, 0.6817], ["H", "4e", 0.4364, 0.662, 0.3468], ["S", "4e", 0.1938, 0.1953, 0.2693]], "relaxed_in": "r²SCAN+rVV10", "starting_structure": "a measured one from the Crystallography Open Database"}, "ground_state": {"method": "r²SCAN+rVV10", "program": "dft", "energy_above_hull_meV_per_atom": 286, "magnetic_order": "none"}, "notes_on_the_results": {"notes": ["The electrons are so heavy that they may hop rather than move in bands, which the calculation assumes.", "The bands are r²SCAN's, corrected by a fit to HSE06's own levels at 48 k-points. Near the edges the fit misses a point that is left out of it by about 11 meV, on average.", "The bands have a gap of 3.51 eV, against a gap of 2.24 eV in r²SCAN with spin–orbit coupling.", "Within 0.3 eV of their bottom, the conduction bands have minima at the zone-boundary point k = (0, 0.5, 0) (one valley, shared by 2 bands) and at the zone-boundary point k = (0.5, 0.5, −0.5) (one valley, shared by 2 bands, 0.15 eV higher). Here k is in the reciprocal axes of the conventional cell. Valleys with a barrier of under 15 meV between them count as one. Where two bands cross, the interpolation can make the crossing look like a valley.", "The sums count the calculated bands' states within 1.2 eV of the band edges, with BoltzTraP2's limit on the Fermi function's argument (fd._FD_XMAX) set to 60. For the second set, our script finds the mean squared velocity at each energy in bins of 0.005 meV, on up to eight randomly shifted k-meshes.", "BoltzTraP2 interpolated the bands from 265 k-points that symmetry leaves distinct, and misses further points near the edges by about 1 meV. The crystal's lattice planes lie up to 10.9 Å apart, so each k-point near a band edge was put on a line of 12 across the zone, at right angles to those planes. As a check, the sums were repeated with lines of half as many, and with a Fourier series that is smoother from one line to the next, each time with other random shifts. That changes the given tables of Seebeck coefficients and conductivities by 4% or less, with a coefficient's size taken as at least 86 μV/K and at most 500.", "The highest power factor is sought among the dopings of 10¹⁷ to 10²¹ per cm³ that give the coefficient the carriers' own sign, and leave the Fermi level within 0.5 eV of the gap. At 600 and 900 K it is still rising at one of those limits.", "The remaining notes are on the crystal's structure and ground state.", "Its volume ends 6% smaller than in the measured structure from which it began. The calculation leaves out thermal and zero-point expansion."]}, "run_times": {"this_property": ["r²SCAN single point (44 atoms, 24 k-points): 13 s on 4 vCPUs (AMD EPYC).", "r²SCAN single point (44 atoms, 96 k-points): 25 s on 16 vCPUs (AMD EPYC).", "r²SCAN single point with band energies, 2 runs (44 atoms, 24 k-points): 14 s (bands at 41 k-points) and 19 s (bands at 57 k-points) on 16 vCPUs (AMD EPYC).", "r²SCAN+SOC single point with band energies, 4 runs (44 atoms, 24 k-points): from 19 s (bands at 6 k-points) to 2.0 min (bands at 57 k-points) on 16 vCPUs (Intel Xeon), summing to 4.6 min.", "Gaussian-process model of a hybrid's correction to the bands, 4 runs: 2 to 3 s each on 4 vCPUs (Intel Xeon), summing to 10 s.", "HSE06+SOC single point with band energies, 7 runs (44 atoms, 12 k-points, bands at 6 k-points, light settings): 2.4 to 3.4 min each on 32 vCPUs (Intel Xeon), summing to 20 min.", "r²SCAN+SOC single point with band energies, 3 runs (44 atoms, 24 k-points, bands at 63 k-points): 63 to 81 s each on 16 vCPUs (Intel Xeon), summing to 3.7 min.", "BoltzTraP2, band interpolation and Boltzmann transport, 3 runs (44 atoms, 19 bands): from 15 s (265 irreducible k-points) to 18 s (136 irreducible k-points) on 4 vCPUs (AMD EPYC), summing to 51 s.", "BoltzTraP2, band interpolation and search for valleys (44 atoms, 19 bands, 82 irreducible k-points): 3 s on 4 vCPUs (AMD EPYC).", "Together these used 13 vCPU-hours."]}}